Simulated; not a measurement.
{"formula": "TiCl4", "space_group": "P2_1/c", "property": "effective masses", "method": {"name": "r²SCAN+rVV10 without spin–orbit coupling or phonons, as the bare bands' conductivity masses, averaged over each edge's carriers at 300 K", "program": "The DFT code and BoltzTraP2 26.3.1"}, "notes": ["A carrier's mass is the harmonic mean over directions.", "The distance to the next band is the least at one k-point, among the states within 0.1 eV of the edge.", "Coordinates of k are in the reciprocal axes of the conventional cell.", "The remaining notes are on the crystal's structure and ground state.", "A real form can lie above another if it is made at high pressure or temperature. DFT can also misrank two forms, as r²SCAN puts rutile above anatase, and hcp Co above bcc.", "In a crystal of molecules, the gap in r²SCAN+rVV10 was typically 35 to 45% narrower than by G₀W₀ in our tests."], "caution": "Some of these results are doubtful; see the notes after them.", "structure": {"cell": {"a": 9.558, "b": 6.406, "c": 9.577, "beta": 102.05}, "sites": [["Ti", "4e", 0.25, 0.0786, 0.3698], ["Cl", "4e", 0.0676, 0.0767, 0.1911], ["Cl", "4e", 0.1916, 0.581, 0.0495], ["Cl", "4e", 0.311, 0.1009, 0.9274], ["Cl", "4e", 0.427, 0.5832, 0.8065]], "relaxed_in": "r²SCAN+rVV10", "starting_structure": "a measured one from the Crystallography Open Database"}, "values": {"electron_mass_mₑ": 17, "electron_masses_by_direction_mₑ": {"along b": 12, "at 4° from the normal to the bc plane": 14, "at 4° from c": 46}, "electron_density_of_states_mass_mₑ": 18, "effective_density_of_conduction_states_at_300_K_per_cm3": 1.9e+21, "conduction_bottom_at": "zone-boundary point k = (0, 0.5, 0.5)", "distance_to_the_next_conduction_band_eV": 0.0, "hole_mass_mₑ": 8.0, "hole_masses_by_direction_mₑ": {"at 11° from [101]": 5.3, "along b": 8.6, "at 10° from [10−1]": 14}, "hole_density_of_states_mass_mₑ": 10, "effective_density_of_valence_states_at_300_K_per_cm3": 7.9e+20, "valence_top_at": "near k = (0.39, 0, 0.23)", "distance_to_the_next_valence_band_eV": 0.0}, "ground_state": {"method": "r²SCAN+rVV10", "program": "dft", "energy_above_hull_meV_per_atom": 12, "magnetic_order": "none"}, "notes_on_the_results": {"notes": ["Two bands meet at the conduction bottom, to within 5 meV.", "HSE06 puts the conduction bottom near k = (0, 0.43, 0), so the electrons' masses may differ from these.", "The remaining notes are on the crystal's structure and ground state.", "The crystal lies 12 meV per atom above another structure of this formula, one built by analogy with a form of TiI₄, in space group C2/c."], "on_the_method": {"known_error": "We have no test on crystals of molecules or on bands as narrow as its electrons' and holes', whose masses depend strongly on the functional, and whose real carriers often hop as small polarons."}}, "run_times": {"this_property": ["r²SCAN+rVV10 single point with band energies, 5 runs (20 atoms, 18 k-points): from 10 s (bands at 33 k-points) to 34 s (bands at 320 k-points) on 16 vCPUs (AMD EPYC), summing to 1.9 min.", "r²SCAN+rVV10 single point with band energies (20 atoms, 18 k-points, bands at 2 k-points): 12 s on 4 vCPUs (AMD EPYC).", "BoltzTraP2, band interpolation and Boltzmann transport (20 atoms, 20 bands, 408 irreducible k-points): 8 s on 4 vCPUs (AMD EPYC).", "Together these used 31 vCPU-minutes."]}}